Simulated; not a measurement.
{"formula": "RbTmP4O12", "space_group": "P2_1/c", "property": "point defect", "of": {"defect": "Ce on Tm's site"}, "method": {"name": "r²SCAN supercell at one k-point, searched from several starting structures in PBEsol, corrected for its size, and set against HSE06's band edges", "program": "VASP 6.6.1, with our DFT code for the band edges and the permittivity, and pydefect 0.10.1 for the correction", "known_error": "Levels of a 4f shell weren't checked against measurement, but in r²SCAN Eu's lay 1.1 and 2.9 eV nearer the valence band, in two crystals, than an empirical model of spectra puts them; formation energies were 0.5 eV off for Schottky and Frenkel pairs, nearly all in halides, and a like calculation of neutral oxygen vacancies was 0.8 eV off."}, "notes": ["Charges from +1 to −3 were calculated, in a supercell of 72 atoms whose images lie 8.8 Å apart. There, at one mean-value k-point, away from Γ, VASP relaxed 23 defect structures with PBEsol, and then, with r²SCAN, the best at each charge that the defect held. A relaxation stops, often at its first step in the second functional, once it is predicted to gain under 4 meV more in the first or 8 meV in the second, and that gain is counted. One that runs out of steps may have up to 50 meV left. The size correction (after Kumagai and Oba) uses a static permittivity of 6.1 to 7.3 by axis.", "Only the nearest neighbours are listed, so longer bonds may be left out.", "The remaining notes are on the crystal's structure and ground state.", "Tm is calculated as trivalent, with its 4f electrons held in the core, so their moment and levels are left out. Its PAW file is pslibrary's, regenerated with an added f projector that was set by agreement with VASP.", "Tm's empty 4f level may really lie below the conduction band, and narrow the gap.", "The gap in r²SCAN is usually too narrow, unless a real 4f level lies inside it."], "caution": "Some of these results are doubtful; see the notes after them.", "values": {"stable_charges": null, "transition_levels": null, "formation_energy_with_fermi_level_at_valence_band_top_eV": null, "formation_energy_with_fermi_level_in_mid_gap_eV": null}, "structure": {"cell": {"a": 10.199, "b": 8.793, "c": 12.685, "beta": 124.13}, "sites": [["Rb", "4e", 0.2331, 0.0629, 0.0428], ["Tm", "4e", 0.3158, 0.7278, 0.8176], ["P", "4e", 0.0248, 0.0241, 0.2802], ["P", "4e", 0.1985, 0.6128, 0.0247], ["P", "4e", 0.3272, 0.1708, 0.3685], ["P", "4e", 0.3906, 0.0919, 0.7424], ["O", "4e", 0.0364, 0.5508, 0.9011], ["O", "4e", 0.0737, 0.5868, 0.7191], ["O", "4e", 0.1349, 0.5933, 0.3016], ["O", "4e", 0.1555, 0.1571, 0.3455], ["O", "4e", 0.1634, 0.7146, 0.0997], ["O", "4e", 0.269, 0.0469, 0.5967], ["O", "4e", 0.2807, 0.2102, 0.756], ["O", "4e", 0.2973, 0.6727, 0.9818], ["O", "4e", 0.3719, 0.0256, 0.3367], ["O", "4e", 0.4249, 0.5427, 0.325], ["O", "4e", 0.4317, 0.2437, 0.4949], ["O", "4e", 0.4745, 0.6773, 0.7429]], "relaxed_in": "r²SCAN", "starting_structure": "a calculated one from the Materials Project"}, "ground_state": {"method": "r²SCAN", "program": "our DFT code", "energy_above_hull_meV_per_atom": 0, "magnetic_order_without_4f_moments": "none"}, "notes_on_the_results": {"notes": ["The band edges are HSE06's, by our DFT code, 7.6 eV apart. Aligned by the mean electrostatic potential, HSE06's valence-band top lies 0.85 eV below r²SCAN's, and its conduction-band bottom 0.32 eV above r²SCAN's, whose gap is 6.42 eV with the supercell's settings. The 4f electrons of Tm are held in the core, so any band edge, level or trapping that they would bring is left out. Unless it is said below, a deep level stays put while those edges move, so its depth changes by that edge's shift.", "The defect's levels aren't settled, since at a charge of 0, −1 and −3 a run didn't finish or didn't settle.", "The study goes on without counting those runs of the defect, so none of the numbers below is settled. As the Fermi level rises through the gap, the defect's charge goes from +1 to 0, then −2. (+1/0) lies 2.97 eV above the valence-band top and 4.61 eV below the conduction-band bottom. (0/−2) lies 6.13 eV above the valence-band top and 1.45 eV below the conduction-band bottom. It takes more than one electron at once (negative U), and there the charge −1 lies 1.41 eV higher. A missing state could only deepen the donor level.", "At a charge of +1, it has 8 O at 2.28 to 2.41 Å, where Tm had 8 O at 2.25 to 2.39 Å. At a charge of 0, with one unpaired electron and 99% of the atoms' spin on one Ce, it has 8 O at 2.38 to 2.50 Å, where Tm had 8 O at 2.25 to 2.39 Å. At a charge of −2, with one unpaired electron and 98% of the atoms' spin on one Ce, it has 7 O at 2.32 to 2.58 Å, where Tm had 8 O at 2.25 to 2.39 Å (of which 1 O is now 3.01 Å away), and one O atom has moved 1.4 Å off its site.", "Formation energy, not settled: 0.00 eV with the Fermi level in mid-gap (−2.97 eV at the valence-band top and −2.91 eV at the conduction-band bottom), under the conditions of growth that favour the defect most, with chemical potentials, counted from the elements at 0 K, of −6.81 eV for Ce and −7.50 eV for Tm, in equilibrium with solid RbCeP₄O₁₂ (structure by analogy). Where the energy is below zero, the defect would form until it had moved the Fermi level.", "At a charge of +1 the defect can capture an electron from the conduction-band bottom, which frees 4.61 eV. Its luminescence isn't settled, since its levels aren't, so these numbers are only for information. The atoms then move, by 2.4 amu^½ Å in mass-weighted distance, and give 1.00 eV to phonons, so the emission peaks at 3.61 eV. Of that relaxation, 0.43 eV is the correction for the cell's size, mostly for the ions' polarisation beyond it. The motion and its forces are only those within the cell. By the forces that set off that motion, the phonons' mean energy is 95 meV, and so the Huang–Rhys factor is 11. That makes the band 0.73 eV wide at half its height in the cold, and 0.75 eV at 300 K. The two states' parabolas cross 3.2 eV up, which is the classical barrier to capture without light. Any error in HSE06's gap passes into these energies.", "At a charge of 0, −1 and −3 at least one starting structure didn't settle, or rearranged the whole cell, and is left out. Where Ce has a partly filled d or f shell, its levels are less sure, since r²SCAN misplaces such a shell. Spin–orbit coupling is left out, though it is strong in the f shell of Ce."]}, "run_times": {"this_property": ["Our DFT code, r²SCAN single point (72 atoms, 18 k-points): 15 s on 16 vCPUs (AMD EPYC).", "Our DFT code, HSE06 single point with band energies (72 atoms, 8 k-points, bands at 1 k-point): 6.5 min on 32 vCPUs (Intel Xeon).", "Our DFT code, r²SCAN single point with band energies (72 atoms, 24 k-points, bands at 4 k-points): 28 s on 16 vCPUs (Intel Xeon).", "Our DFT code, r²SCAN DFPT Γ-point phonons, permittivity and Born charges with their ground state (72 atoms, 18 k-points): 2.2 h on 16 vCPUs (AMD EPYC).", "pydefect, finite-size charge corrections, 18 runs: 2 to 4 s each on 4 vCPUs (Intel Xeon), summing to 53 s.", "Its runs, timed or not, include those on the perfect crystal, and any on an element, but not those behind its hull of competing phases."]}}